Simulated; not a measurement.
{"formula": "GdPd", "space_group": "Cmcm", "property": "relaxed structure and ground state", "method": {"name": "PBEsol", "program": "VASP 6.6.1", "in_general": "The crystal is relaxed with density functional theory in VASP, a plane-wave PAW code, using PBEsol, a GGA functional, with spin. DFT starts from a learned potential's guess (PET-MAD or PET-OMat) where that lies near the starting structure, and from the starting structure too where the guess goes far. A few collinear magnetic orders are tried wherever a moment survives, and the relaxation keeps the starting symmetry unless such an order lowers it. All this is at 0 K, for perfectly ordered crystals, without zero-point energy, spin–orbit coupling, a Hubbard U or long-range dispersion forces. VASP gives the energies, forces and stresses, and our own optimiser moves the atoms and the cell, with the stress corrected for the finite cutoff."}, "values": {"volume_Å3_per_atom": 22.04, "density_g_per_cm3": 9.93, "formation_energy_eV_per_atom": -0.85, "band_gap_eV": 0.0, "magnetic_order": "antiferromagnetic", "net_spin_moment_μB_per_formula_unit": 0.0, "largest_atomic_spin_moment_μB": 6.97}, "structure": {"cell": {"a": 3.719, "b": 10.525, "c": 4.503}, "sites": [["Gd", "4c", 0, 0.1376, 0.25], ["Pd", "4c", 0, 0.4144, 0.25]], "relaxed_in": "PBEsol", "starting_structure": "a measured one from the Crystallography Open Database", "before_relaxation": {"space_group": "Cmcm", "cell": {"a": 3.736, "b": 10.55, "c": 4.548}, "sites": [["Gd", "4c", 0, 0.14, 0.25], ["Pd", "4c", 0, 0.415, 0.25]]}}, "measured": ["Measured at an unlisted temperature: a = 3.736 Å, b = 10.550 Å and c = 4.548 Å (Comptes Rendus Hebdomadaires des Seances de l'Academie des Sciences, Serie B 266, 1483, 1968; COD 1522695). The relaxed volume is 1.7% smaller. In the measured cell, the relaxed fractional coordinates put every atom within 0.03 Å of its measured place."], "notes_on_the_results": {"notes": ["Relaxed GdPd: space group Cmcm, 4 atoms in the primitive cell, 22.04 Å³ per atom, 9.93 g/cm³", "Neighbours: Gd has 7 Pd (1 at 2.91, 4 at 2.97 and 2 at 3.00 Å) and 8 Gd (2 at 3.67, 2 at 3.72 and 4 at 3.76 Å). Pd has 2 Pd at 2.88 Å and 7 Gd (1 at 2.91, 4 at 2.97 and 2 at 3.00 Å).", "Formation energy: −0.850 eV per atom, from hcp Gd (space group P6_3/mmc, antiferromagnetic in PBEsol, unlike the real metal) and fcc Pd (space group Fm-3m, ferromagnetic in PBEsol, unlike the real metal).", "Magnetism: antiferromagnetic, with no net moment. Spins are opposed in all of the Gd–Gd pairs at 3.67 Å and in all at 3.72 Å. The spins form (110) layers 1.0 to 2.5 Å apart, two up and two down. The moments within atomic spheres, whose radii are about 0.4 of each atom's shortest bond and so grow with it, are Gd ±6.97 μB.", "This is the lowest state found from nine collinear starts. On the structure relaxed from parallel spins, rougher runs with fewer k-points give the states these energies in meV per Gd, by the share of Gd–Gd pairs that are opposed: this order (all at 3.67 Å, all at 3.71 Å, half at 3.76 Å and half at 5.59 Å), −3.6; all at 3.67 Å, none at 3.71 Å, all at 3.76 Å and none at 5.59 Å, −1.6; half at 3.67 Å, all at 3.71 Å, half at 3.76 Å and half at 5.59 Å, −1.5; none at 3.67 Å, none at 3.71 Å, all at 3.76 Å and all at 5.59 Å, −0.5; parallel, 0. With each relaxed and with the full k-points, this state lies 5.4 meV per Gd below parallel spins. The list leaves out further states, from 0.0 up.", "This order strains the crystal by up to 0.2%, which is averaged out in the structure above.", "Band gap (PBEsol): none, so it is a metal. The density of states at the Fermi level, averaged over about 0.1 eV, is 0.72 per eV per atom."]}, "run_times": {"this_calculation": ["VASP, PBEsol single point, 14 runs (spin-polarised): from 27 s (4 atoms, 48 k-points, light settings) to 21 min (8 atoms, 672 k-points) on 16 vCPUs, summing to 41 min.", "The learned potential PET-OMat, finite-difference Hessian to precondition DFT's relaxation, 3 runs: from 10 s to 15 s (both of those: 4 atoms) on 4 vCPUs (Intel Xeon), summing to 38 s.", "VASP, PBEsol relaxation, 4 runs (spin-polarised): from 3.0 min (4 atoms, 216 k-points, 4 steps) to 40 min (8 atoms, 672 k-points, 3 steps) on 16 vCPUs, summing to 67 min.", "VASP, PBEsol single point with band energies (8 atoms, 672 k-points, bands at 176 k-points, spin-polarised): 19 min on 16 vCPUs (AMD EPYC).", "Together these used 34 vCPU-hours."]}}